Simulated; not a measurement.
{"formula": "AgSc(CO3)2", "space_group": "C2/c", "property": "effective masses", "method": {"name": "r²SCAN without spin–orbit coupling or phonons, as the bare bands' conductivity masses, averaged over each edge's carriers at 300 K", "program": "The DFT code and BoltzTraP2 26.3.1", "known_error": "We have no test on bands as narrow as its holes', whose masses depend strongly on the functional, and whose real carriers often hop as small polarons, while in our tests the electrons' masses of 12 semiconductors were 8% off HSE06's."}, "notes": ["A carrier's mass is the harmonic mean over directions.", "The distance to the next band is the least at one k-point, among the states within 0.1 eV of the edge.", "Coordinates of k are in the reciprocal axes of the conventional cell.", "The remaining notes are on the crystal's structure and ground state.", "r²SCAN puts Cu's and Ag's filled d levels too high, so such a compound's gap is typically 0.8 to 1.5 eV too narrow, and can close."], "caution": "Some of these results are doubtful; see the notes after them.", "structure": {"cell": {"a": 9.02, "b": 8.055, "c": 6.825, "beta": 117.05}, "sites": [["Ag", "4e", 0, 0.0725, 0.25], ["Sc", "4e", 0, 0.5793, 0.25], ["C", "8f", 0.2346, 0.357, 0.2672], ["O", "8f", 0.0846, 0.3755, 0.1069], ["O", "8f", 0.1589, 0.2325, 0.7514], ["O", "8f", 0.2388, 0.0584, 0.5602]], "relaxed_in": "r²SCAN", "starting_structure": "a calculated one from the Alexandria database"}, "values": {"electron_mass_mₑ": 1.8, "electron_masses_by_direction_mₑ": {"at 3° from a": 1.2, "along b": 1.4, "at 3° from the normal to the ab plane": 6.1}, "electron_density_of_states_mass_mₑ": 2.5, "effective_density_of_conduction_states_at_300_K_per_cm3": 9.7e+19, "conduction_bottom_at": "zone-boundary point k = (0, 1, 0)", "distance_to_the_next_conduction_band_eV": 0.0, "hole_mass_mₑ": 13, "hole_masses_by_direction_mₑ": {"at 6° from c": 7.2, "at 6° from the normal to the bc plane": 19, "along b": 30}, "hole_density_of_states_mass_mₑ": 17, "effective_density_of_valence_states_at_300_K_per_cm3": 1.7e+21, "valence_top_at": "near k = (0.1, 0, 0.17)", "distance_to_the_next_valence_band_eV": 0.0}, "ground_state": {"method": "r²SCAN", "program": "dft", "energy_above_hull_meV_per_atom": 34, "magnetic_order": "none"}, "notes_on_the_results": {"notes": ["HSE06 puts the conduction bottom at Γ, so the electrons' masses may differ from these.", "The remaining notes are on the crystal's structure and ground state.", "The crystal lies 34 meV per atom above another structure of this formula, one from our own calculations in space group R-3."]}, "run_times": {"this_property": ["r²SCAN single point with band energies, 5 runs (20 atoms, 45 k-points): from 9 s (bands at 72 k-points) to 21 s (bands at 320 k-points) on 16 vCPUs (AMD EPYC), summing to 83 s.", "r²SCAN single point with band energies (20 atoms, 45 k-points, bands at 1 k-point): 11 s on 4 vCPUs (AMD EPYC).", "BoltzTraP2, band interpolation and Boltzmann transport (20 atoms, 4 bands, 587 irreducible k-points): 6 s on 4 vCPUs (AMD EPYC).", "Together these used 23 vCPU-minutes."]}}